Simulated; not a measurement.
{"formula": "Pd(SeO3)2", "space_group": "P2_1/c", "property": "dielectric response", "method": {"name": "r²SCAN perturbation theory, at 0 K", "program": "dft", "known_error": "In our tests against measurements, in r²SCAN, electronic permittivities over 5, in transition metals' compounds, were typically 16% too high (12 crystals), and static ones under 20 in those compounds were 13% off (10, mostly measured at room temperature)."}, "notes": ["The indices and the reflectance, at normal incidence, hold well below the gap and above the vibrations, and the polarisability is by Clausius and Mossotti's relation. A single permittivity is a mean over directions, and the single index and the reflectance follow from the mean electronic permittivity. The principal indices are listed lowest first, and the birefringence is their spread.", "Tensors have x along a and y in the plane of a and b, and a Born tensor is that of the atom at its site's listed position, with a row for each direction of the field. An element's sites are numbered in the structure's order.", "The listed frequencies are harmonic, at Γ and transverse, with each degenerate set given once. Stability away from Γ wasn't calculated.", "The remaining notes are on the crystal's structure and ground state.", "In our tests on compounds of Rh, Ir, Pd, Pt or Au with oxygen or a halogen, the gap in r²SCAN was typically 30 to 50% narrower than HSE06's, which may itself be too wide."], "caution": "Some of these results are doubtful; see the notes after them.", "structure": {"cell": {"a": 5.167, "b": 6.817, "c": 8.926, "beta": 124.27}, "sites": [["Pd", "2a", 0, 0, 0], ["Se", "4e", 0.3226, 0.1797, 0.8078], ["O", "4e", 0.1991, 0.0801, 0.2573], ["O", "4e", 0.2847, 0.7319, 0.5816], ["O", "4e", 0.3181, 0.166, 1.0007]], "relaxed_in": "r²SCAN", "starting_structure": "a guess, made by putting other elements into another crystal's structure, and relaxing or resizing it with learned potentials"}, "values": {"static_permittivity": 9.01, "electronic_permittivity": 5.5, "ionic_permittivity": 3.51, "refractive_index": 2.35, "principal_refractive_indices": [2.216, 2.291, 2.519], "birefringence": 0.303, "reflectance_below_the_gap": 0.162, "electronic_polarisability_Å3_per_formula_unit": 18.6, "static_permittivity_tensor": [[10.7, 0, 0.16], [0, 7.61, 0], [0.16, 0, 8.78]], "electronic_permittivity_tensor": [[6.31, 0, 0.18], [0, 4.91, 0], [0.18, 0, 5.28]], "born_charges_e": [{"site": "Pd", "mean": 3.24, "tensor": [[3.85, -0.43, 0.65], [-0.08, 2.73, 1.27], [-0.31, -0.3, 3.14]]}, {"site": "Se", "mean": 3.46, "tensor": [[4.27, 0.65, -0.77], [-0.78, 2.93, -1.71], [0.72, -1.92, 3.18]]}, {"site": "O1", "mean": -1.71, "tensor": [[-0.8, -0.19, -0.05], [-0.49, -2.46, -1.25], [-0.4, -2.16, -1.86]]}, {"site": "O2", "mean": -1.66, "tensor": [[-2.84, -0.24, -1.24], [-0.95, -0.88, -0.68], [-1.02, -0.34, -1.25]]}, {"site": "O3", "mean": -1.71, "tensor": [[-2.55, -0.6, 1.74], [-0.73, -0.95, 0.94], [0.85, 0.43, -1.64]]}], "infrared_active_frequencies_cm-1": [89, 133, 139, 143, 196, 220, 221, 240, 244, 254, 280, 297, 328, 338, 344, 531, 539, 544, 550, 610, 611, 632, 632, 646, 649, 789, 794], "permittivity_that_each_adds": [0.0, 0.0, 0.28, 0.0, 0.0, 0.28, 0.04, 0.19, 0.02, 0.0, 0.02, 0.05, 0.24, 0.12, 0.02, 0.04, 0.14, 0.22, 0.02, 0.0, 0.55, 0.21, 0.29, 0.55, 0.23, 0.0, 0.0], "other_optical_frequencies_cm-1": [77, 125, 135, 142, 158, 167, 211, 213, 242, 264, 301, 321, 477, 480, 487, 497, 554, 568, 693, 698, 709, 733, 787, 805], "highest_polar_longitudinal_frequency_cm-1": 794}, "ground_state": {"method": "r²SCAN", "program": "dft", "energy_above_hull_meV_per_atom": 0, "magnetic_order": "none"}, "notes_on_the_results": {"notes": ["The k-mesh may be coarse for the vibrations. It wasn't refined further, since a small error in their forces would change the static permittivity by under 4%.", "Of the 3.51 that the ions add to the mean permittivity, 0.55 comes from the vibration at 611 cm⁻¹ (kinetic energy 83% O and 10% Se), 0.55 from that at 646 cm⁻¹ (86% O and 13% Se) and 0.29 from that at 632 cm⁻¹ (83% O and 10% Se). The lowest vibration that adds 0.1 or more is at 139 cm⁻¹ (50% Pd and 41% O), and adds 0.28. The polar vibrations' mean frequency, weighted by what each adds and taken over inverse squares, is 316 cm⁻¹.", "The lowest optical vibration's kinetic energy is 62% Se and 38% O, and the highest one's 91% O.", "The structure's symmetry forbids piezoelectricity."]}, "run_times": {"this_property": ["r²SCAN DFPT Γ-point phonons, permittivity and Born charges with their ground state (18 atoms, 60 k-points, further k-points of its own for the field's response): 73 s on 16 vCPUs (Intel Xeon)."]}}